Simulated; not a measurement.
{"formula": "Bi2ZnZrO6", "space_group": "R3", "property": "point defect", "of": {"defect": "Sn on Bi's site", "site": ["Bi", "3a", 0, 0, 0.4999]}, "method": {"name": "HSE06 supercell at one k-point, with the atoms held where r²SCAN left them after a search in PBEsol, and corrected for its size", "program": "VASP 6.6.1, with our DFT code for the band gap and the permittivities, and pydefect 0.10.1 for the correction"}, "notes": ["Only the nearest neighbours are listed, so longer bonds may be left out.", "In such a compound of Bi, HSE06's gap may be too wide as well as too narrow, and the levels' depths err with it.", "The remaining notes are on the crystal's structure and ground state.", "With spin–orbit coupling a gap in r²SCAN is usually too narrow, so it needn't be nearer the real one than the gap without."], "structure": {"cell": {"a": 5.761, "c": 14.417}, "sites": [["Bi", "3a", 0, 0, 0], ["Bi", "3a", 0, 0, 0.4999], ["Zn", "3a", 0, 0, 0.2215], ["Zr", "3a", 0, 0, 0.7154], ["O", "9b", 0.0991, 0.3549, 0.7763], ["O", "9b", 0.0974, 0.7345, 0.2766]], "relaxed_in": "r²SCAN", "starting_structure": "a calculated one from the Alexandria database"}, "values": {"host_band_gap_eV": 4.26, "stable_charges": [1, -1], "transition_levels": [{"charges": "+1/-1", "above_valence_band_eV": 2.52, "below_conduction_band_eV": 1.74}]}, "ground_state": {"method": "r²SCAN", "program": "our DFT code", "energy_above_hull_meV_per_atom": 74, "magnetic_order": "none"}, "notes_on_the_results": {"notes": ["Charges from +1 to −1 were calculated, in a supercell of 60 atoms whose images lie 10.0 Å apart. There, at one mean-value k-point, away from Γ, VASP relaxed ten defect structures with PBEsol, and then, with r²SCAN, the best at each charge that the defect held. A relaxation stops, often at its first step in the second functional, once it is predicted to gain under 4 meV more in the first or 8 meV in the second, and that gain is counted. One that runs out of steps may have up to 50 meV left. The size correction (after Kumagai and Oba) uses a static permittivity of 26 to 39 by axis. Of two sites it is on the one that is lowest at a charge of −1, by 0.02 eV in PBEsol. Its other charges were started only there, and on another site its levels may differ.", "VASP then ran HSE06 on three of the defect's structures and on the perfect cell, with the atoms held. Those are the states that were stable in r²SCAN or might become so, and the hybrid hasn't tested any other charge. The valence-band top is the perfect cell's highest level, moved by r²SCAN's step from its k-point to the true top, and the gap of 4.3 eV is HSE06's by our DFT code. These values leave out spin–orbit coupling, which narrows the ground state's gap by 0.44 eV.", "As the Fermi level rises through the gap, the defect's charge goes from +1 to −1. (+1/−1) lies 2.52 eV above the valence-band top and 1.74 eV below the conduction-band bottom. It takes more than one electron at once (negative U), and there the charge 0 lies 0.61 eV higher.", "Counting from the valence-band top, the study from r²SCAN's energies, in the same gap, has (+1/−1) at 2.55 eV.", "At a charge of −1, it has 6 O at 2.27 to 2.70 Å, where Bi had 6 O at 2.25 to 2.57 Å. At a charge of +1, it has 6 O at 2.10 to 2.16 Å, where Bi had 6 O at 2.25 to 2.57 Å.", "The remaining notes are on the crystal's structure and ground state.", "Without spin–orbit coupling, a wide gap in r²SCAN of an oxide of Bi is typically within about 10% of the measured edge of absorption."], "on_the_method": {"known_error": "Twenty donors' levels were 0.13 eV from measured ones on average, but the eight deeper than 0.1 eV were 0.3 off and the worst 1.2."}}, "run_times": {"this_property": ["Our DFT code, r²SCAN single point (10 atoms, 4×4×4 k-mesh): 6 s on 4 vCPUs (AMD EPYC).", "Our DFT code, HSE06 single point with band energies (10 atoms, 50 k-points, bands at 2 k-points): 28 s on 16 vCPUs (Intel Xeon).", "Our DFT code, r²SCAN single point with band energies (10 atoms, 5×5×5 k-mesh, bands at 4 k-points): 9 s on 4 vCPUs (AMD EPYC).", "Our DFT code, r²SCAN DFPT Γ-point phonons, permittivity and Born charges with their ground state (10 atoms, 4×4×4 k-mesh, further k-points of its own for the field's response): 21 s on 16 vCPUs (AMD EPYC).", "pydefect, finite-size charge corrections, 11 runs: 2 to 3 s each on 4 vCPUs, summing to 26 s.", "Its runs, timed or not, include those on the perfect crystal, and the semilocal search for the defect's structures."]}}